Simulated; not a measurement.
{"formula": "HgP2", "space_group": "P6_3/mmc", "property": "Seebeck coefficient against doping and temperature", "of": {"carriers": "electrons"}, "method": {"name": "Boltzmann equation at a constant relaxation time, on r²SCAN's bands with spin–orbit coupling and without rVV10", "program": "The DFT code and BoltzTraP2 26.3.1", "known_error": "In our tests on 18 doped crystals with gaps under 1 eV in r²SCAN, it missed 76 measured coefficients by 24 μV/K in the median, and nine in ten by under 100."}, "notes": ["BoltzTraP2 interpolated the bands from 300 k-points that symmetry leaves distinct, and misses further points near the edges by about 2 meV.", "Each mass is that of one parabolic band with as many electrons and the same conductivity or Seebeck coefficient. Those are of the electrons alone, and count the undoped crystal's own among them.", "The values without an axis are for grains of all orientations side by side.", "While one sign of carrier conducts, the coefficient depends on how the relaxation time changes with energy, and not on its length. The second set of values has scattering in proportion to the density of states, which in doped crystals missed measurements by more, nearly always falling short, and sometimes had the wrong sign.", "The highest power factor is sought among the dopings of 10¹⁷ to 10²¹ per cm³ that give the coefficient the carriers' own sign, and leave the Fermi level within 0.5 eV of the gap.", "Doping only moves the Fermi level in the static crystal's bands, which is crude at 10²¹ per cm³. Phonon drag and polarons are left out, and whether the crystal can be so doped or so heated isn't calculated."], "caution": "Some of these results are doubtful; see the notes after them.", "structure": {"cell": {"a": 3.264, "c": 14.633}, "sites": [["Hg", "2b", 0, 0, 0.25], ["P", "4f", "1/3", "2/3", 0.042]], "relaxed_in": "r²SCAN+rVV10", "starting_structure": "a calculated one from the Alexandria database"}, "values": {"net_doping_per_cm3": [1e+18, 1e+19, 1e+20, 1e+21], "seebeck_coefficient_microvolt_per_K": {"300 K": [-512, -317, -144, -40], "600 K": [-268, -401, -226, -79], "900 K": [-102, -227, -272, -112]}, "seebeck_coefficient_with_scattering_by_density_of_states_microvolt_per_K": {"300 K": [-434, -245, -92, -23], "600 K": [89, -292, -163, -43], "900 K": [64, -34, -197, -66]}, "seebeck_coefficient_by_axis_microvolt_per_K": {"a": {"300 K": [-512, -317, -144, -40], "600 K": [-325, -405, -227, -80], "900 K": [-152, -263, -275, -115]}, "c": {"300 K": [-511, -317, -144, -40], "600 K": [-138, -390, -224, -75], "900 K": [10, -136, -262, -102]}}, "conductivity_over_relaxation_time_1e18_per_ohm_m_s": {"300 K": [0.14, 1.4, 14, 100], "600 K": [0.33, 1.3, 12, 100], "900 K": [2.1, 2.4, 12, 96]}, "conductivity_over_relaxation_time_by_axis_1e18_per_ohm_m_s": {"a": {"300 K": [0.16, 1.6, 15, 120], "600 K": [0.34, 1.5, 14, 120], "900 K": [2.1, 2.6, 13, 110]}, "c": {"300 K": [0.11, 1.1, 10, 75], "600 K": [0.29, 0.99, 9.3, 73], "900 K": [1.9, 2.0, 8.5, 68]}}, "undoped_seebeck_coefficient_microvolt_per_K": {"300 K": -121, "600 K": -115, "900 K": -85}, "undoped_seebeck_coefficient_with_scattering_by_density_of_states_microvolt_per_K": {"300 K": 420, "600 K": 192, "900 K": 74}, "undoped_seebeck_coefficient_by_axis_microvolt_per_K": {"a": {"300 K": -278, "600 K": -188, "900 K": -136}, "c": {"300 K": 148, "600 K": 30, "900 K": 28}}, "undoped_conductivity_over_relaxation_time_1e18_per_ohm_m_s": {"300 K": 0.0028, "600 K": 0.29, "900 K": 2.0}, "undoped_conductivity_over_relaxation_time_by_axis_1e18_per_ohm_m_s": {"a": {"300 K": 0.0027, "600 K": 0.29, "900 K": 2.1}, "c": {"300 K": 0.0031, "600 K": 0.29, "900 K": 1.9}}, "undoped_carriers_of_each_sign_per_cm3": {"300 K": 1e+16, "600 K": 1.3e+18, "900 K": 1e+19}, "fermi_level_above_the_conduction_band_bottom_eV": {"300 K": [-0.08, -0.02, 0.06, 0.26], "600 K": [-0.2, -0.11, 0.02, 0.25], "900 K": [-0.22, -0.19, -0.04, 0.23]}, "conductivity_mass_in_electron_masses": {"300 K": [0.2, 0.2, 0.21, 0.27], "600 K": [0.22, 0.22, 0.23, 0.28], "900 K": [0.24, 0.24, 0.25, 0.29]}, "seebeck_mass_in_electron_masses": {"300 K": [1.2, 1.2, 1.2, 1.3], "600 K": [1.3, 1.3, 1.3, 1.4], "900 K": [1.3, 1.3, 1.3, 1.4]}, "highest_power_factor_over_relaxation_time_1e10_W_per_m_K2_s": {"300 K": 29, "600 K": 76, "900 K": 130}, "doping_at_that_power_factor_per_cm3": {"300 K": 2e+20, "600 K": 3e+20, "900 K": 6e+20}, "seebeck_coefficient_at_that_power_factor_microvolt_per_K": {"300 K": -119, "600 K": -141, "900 K": -148}, "gap_of_these_bands_eV": 0.36}, "ground_state": {"method": "r²SCAN+rVV10", "program": "dft", "energy_above_hull_meV_per_atom": 38, "magnetic_order": "none"}, "notes_on_the_results": {"notes": ["The undoped crystal's own electrons and holes change the coefficient by 10 μV/K or more up to 10¹⁹ per cm³ at 600 K and up to 10¹⁹ at 900 K, and the second set's often at heavier doping and lower temperature too. Those values hang on the gap, and on giving electrons and holes the same relaxation time. r²SCAN usually makes a gap too narrow. HSE06 gives these bands a gap of 0.27 eV.", "The bands have a gap of 0.36 eV, against a gap of 0.40 eV without spin–orbit coupling.", "Within 0.3 eV of their bottom, the conduction bands have minima at a point near k = (0.5, 0, 0.33) (6 valleys), at a point near k = (0.35, 0, 0) (6 valleys, 0.01 eV higher) and at K (2 valleys, 0.09 eV higher). Here k is in the reciprocal axes of the conventional cell. Valleys with a barrier of under 15 meV between them count as one.", "The undoped values hang on the gap, and the coefficient above all on the assumption that electrons and holes have the same relaxation time. At 300, 600 and 900 K the two sets disagree even in its sign, so the bands alone don't settle it. At 300 K they hold only for a perfect crystal, since a real one's defects can outnumber so few carriers.", "The remaining notes are on the crystal's structure and ground state.", "Another structure of this formula, one built by analogy with a form of CdP₂, in space group Pna2_1, lies 34 meV per atom below the crystal.", "In r²SCAN+rVV10, a gap as narrow as this crystal's is often half the real one, or less."]}, "run_times": {"this_property": ["r²SCAN single point, 2 runs (6 atoms): 5 s (98 k-points) and 7 s (432 k-points) on 4 vCPUs (AMD EPYC).", "r²SCAN single point with band energies, 3 runs (6 atoms, 300 k-points): from 4 s (bands at 10 k-points) to 7 s (bands at 98 k-points) on 4 vCPUs, summing to 17 s.", "r²SCAN+SOC single point with band energies, 3 runs (6 atoms, 162 k-points): from 6 s (bands at 38 k-points) to 16 s (bands at 139 k-points) on 16 vCPUs (AMD EPYC), summing to 34 s.", "r²SCAN+SOC single point with band energies (6 atoms, 162 k-points, bands at 21 k-points): 11 s on 4 vCPUs (AMD EPYC).", "BoltzTraP2, band interpolation and Boltzmann transport (6 atoms, 6 bands, 300 irreducible k-points): 32 s on 4 vCPUs (AMD EPYC).", "BoltzTraP2, band interpolation and search for valleys (6 atoms, 6 bands, 300 irreducible k-points): 26 s on 4 vCPUs (AMD EPYC).", "Together these used 16 vCPU-minutes."]}}